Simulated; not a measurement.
{"formula": "ZrTiMo14", "space_group": "Cmmm", "property": "orbital make-up of the electronic states", "method": {"name": "r²SCAN, with Löwdin's projections of the states", "program": "our DFT code", "known_error": "In our tests on 61 crystals, our DFT code and VASP agreed within 0.05 eV on a centre and 1 point on a share nine times in ten, but another choice of orbitals often changes a share by 10 to 60% of itself, and typically moves a centre by 0.1 eV, or by 0.3 for an early metal's d and 0.7 for a metal's p."}, "notes": ["Our DFT code projects the states on free atoms' orbitals, made orthogonal by Löwdin's method, and our own script averages over energy, so counts and shares are approximate.", "A shell's centre is the mean energy of the middle 80% of its filled states, over all its element's atoms, and its marks are the means around their 10% and 90% points. Its count includes its share of the bonds, so a formally empty shell has one too.", "Energies are from the Fermi level, and states are counted down to −17 eV. A shell may have gaps between its marks, so its centre is a mean and needn't be a level. Weight in a distant band can pull a mark far out, and the centre too.", "Densities of states are of both spins, and are converged to about 5%, except beside narrow peaks and in dips. Those at the Fermi level are averaged over about 0.1 eV, so beside a steep edge they take in its tail.", "The rest of the states lies in shells that aren't named, such as most elements' outer s, or in no orbital, as between the atoms. Most metals' empty p shells aren't projected on, so their neighbours' counts and shares take in part of that weight."], "values": {"filled_shells": {"Zr 4d": {"electrons_per_atom": 3.2, "centre_eV": -2.19, "lower_mark_eV": -4.1, "upper_mark_eV": -0.6}, "Ti 3d": {"electrons_per_atom": 2.8, "centre_eV": -1.65, "lower_mark_eV": -3.6, "upper_mark_eV": -0.5}, "Mo 4d": {"electrons_per_atom": 5.2, "centre_eV": -2.63, "lower_mark_eV": -4.4, "upper_mark_eV": -0.9}}, "states_at_the_fermi_level_per_eV_per_atom": 0.5, "mean_states_per_eV_per_atom_in_ranges_from_the_fermi_level": {"−1.5 to 0 eV": 0.92, "−0.3 to 0 eV": 0.48, "0 to 0.3 eV": 0.56, "0 to 1.5 eV": 0.79}, "shares_at_the_fermi_level_percent": {"Mo 4d": 75, "Ti 3d": 5, "Zr 4d": 3, "the rest": 17}, "states_at_the_fermi_level_per_eV_per_atom_of_its_element": {"Zr 4d": 0.27, "Ti 3d": 0.4, "Mo 4d": 0.42}}, "structure": {"cell": {"a": 6.332, "b": 8.976, "c": 8.975}, "sites": [["Zr", "2a", 0, 0, 0], ["Ti", "2b", 0.5, 0, 0], ["Mo", "2c", 0.5, 0, 0.5], ["Mo", "2d", 0, 0, 0.5], ["Mo", "4e", 0.25, 0.25, 0], ["Mo", "4f", 0.25, 0.25, 0.5], ["Mo", "8n", 0, 0.2519, 0.2513], ["Mo", "8o", 0.2522, 0, 0.2583]], "relaxed_in": "r²SCAN", "starting_structure": "a calculated one from the Alexandria database"}, "ground_state": {"method": "r²SCAN", "program": "our DFT code", "energy_above_hull_meV_per_atom": 39, "magnetic_order": "none"}, "notes_on_the_results": {"notes": ["Within 1.5 eV of the Fermi level the density of states, per eV and atom and averaged over about 0.1 eV, is highest (1.56) at the lower end of that range. Within 1.5 eV of the Fermi level it is lowest (0.46) at −0.05 eV."]}, "run_times": {"this_property": ["Our DFT code, r²SCAN single point with density of states (16 atoms, 196 k-points, 1,352-point k-mesh for the density of states): 60 s on 16 vCPUs (AMD EPYC)."]}}